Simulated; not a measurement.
{"formula": "Rh2NiSb", "space_group": "I4/mmm", "property": "magnetic moments under pressure", "method": {"name": "r²SCAN, from cells of slightly less and more volume with the shape and atoms relaxed, at 0 K", "program": "dft", "known_error": "In our tests of r²SCAN on three strongly magnetic metals, the net moment's fall with pressure was within 12% of the measured one in two of them, but three times too small in YFe₂, and in 29 crystals whose d ln m/d ln V was 1 or more, another meta-GGA found no magnetic order in half, and typically differed by a factor of two in the rest."}, "notes": ["The values leave out spin–orbit coupling.", "The remaining notes are on the crystal's structure and ground state.", "r²SCAN can give a metal moments that are too large, or that the real one lacks, and can choose the wrong order."], "caution": "Some of these results are doubtful; see the notes after them.", "values": {"log_moment_slope_with_log_volume": 2.11, "hydrostatic_bulk_modulus_GPa": 207}, "structure": {"cell": {"a": 4.034, "c": 7.087}, "sites": [["Rh", "4d", 0, 0.5, 0.25], ["Ni", "2a", 0, 0, 0], ["Sb", "2b", 0, 0, 0.5]], "relaxed_in": "r²SCAN", "starting_structure": "a calculated one from the Alexandria database"}, "ground_state": {"method": "r²SCAN", "program": "dft", "energy_above_hull_meV_per_atom": 23, "magnetic_order": "antiferromagnetic"}, "notes_on_the_results": {"notes": ["With 2% less and more volume (steps of 0.02 in ln V), and the shape and atoms relaxed, in the same magnetic order, the pressure changes by +4.34 and −3.92 GPa, which is a bulk modulus of 207 GPa. Each 1% of volume changes a by 0.35% and c by 0.30%.", "The integral of the spin density's size, which is 0.28 μB per atom, changes by −4.28% when squeezed and by +4.15% when stretched, so d ln m/d ln V is 2.11.", "Its elastic constants didn't settle whether the structure is mechanically stable, and these results are for it with its symmetry kept.", "The remaining notes are on the crystal's structure and ground state.", "In its magnetic order, a distortion strains the crystal by up to 0.2% and shifts atoms by up to 0.01 Å, which is averaged out in the structure that is given."]}, "run_times": {"this_property": ["r²SCAN relaxation in a fixed cell, 6 runs (16 atoms, 360 k-points, spin-polarised): from 37 s (2 steps) to 64 s (3 steps) on 16 vCPUs (AMD EPYC), summing to 5.4 min."]}}